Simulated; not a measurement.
{"formula": "Ba4Bi3ScO12", "space_group": "Im-3m", "property": "plasma frequency and Fermi velocity", "method": {"name": "r²SCAN", "program": "The DFT code and BoltzTraP2 26.3.1", "known_error": "In our tests on 28 metals, its plasma frequencies missed the measured ones by 13% in the median and were mostly too high, most of all in the magnets Fe and FeSn, at 1.7 and 2.6 times the measured."}, "notes": ["BoltzTraP2 interpolated the bands from 195 irreducible k-points. The sums over the Fermi surface are at 300 K, without spin–orbit coupling. The plasma frequency is Drude's, unscreened. All electrons are taken to have one mean free path λ, which isn't calculated. Correlations that make electrons heavier are left out."], "caution": "The crystal's structure or ground state is in some doubt; see the notes after the results.", "structure": {"cell": {"a": 8.571}, "sites": [["Ba", "8c", 0.25, 0.25, 0.25], ["Bi", "6b", 0, 0.5, 0.5], ["Sc", "2a", 0, 0, 0], ["O", "12d", 0.25, 0, 0.5], ["O", "12e", 0.2476, 0, 0]], "relaxed_in": "r²SCAN", "starting_structure": "a calculated one from the Alexandria database"}, "values": {"plasma_frequency_eV": 1.78, "rms_fermi_velocity_1e5_m_per_s": 3.04, "resistivity_times_mean_free_path_1e-16_ohm_m2": 52.4}, "ground_state": {"method": "r²SCAN", "program": "dft", "energy_above_hull_meV_per_atom": 47, "magnetic_order": "none"}, "notes_on_the_results": {"notes": ["On their own k-mesh, these sums have 0.21 states per eV and atom at the Fermi level.", "The remaining notes are on the crystal's structure and ground state.", "By the formula's charges, its Bi has a partly filled s shell, so in the real crystal those ions may split into two valences and open a gap. In our tests BaBiO₃, SrBiO₃ and BiO₂ were metals with one Bi site, but had gaps in lower forms with two."]}, "run_times": {"this_property": ["r²SCAN single point with band energies, 7 runs (20 atoms, 6×6×6 k-mesh): from 7 s (bands at 20 k-points) to 48 s (bands at 320 k-points) on 16 vCPUs, summing to 3.4 min.", "BoltzTraP2, band interpolation and Boltzmann transport, 4 runs (20 atoms): from 2 s (2 bands, 20 irreducible k-points) to 5 s (2 bands, 195 irreducible k-points) on 4 vCPUs (Intel Xeon), summing to 12 s.", "Together these used 55 vCPU-minutes."]}}